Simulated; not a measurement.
{"formula": "Li2CeS3", "space_group": "C2/c", "property": "refractive index and optical absorption", "method": {"name": "r²SCAN by independent particles, moved to HSE06's gap, without excitons, local fields, phonons or spin–orbit coupling", "program": "dft", "known_error": "In our tests on 54 crystals with direct gaps over 1.2 eV, it missed the refractive index measured below the gap by 3% on average, while Abbe numbers were about a quarter too high, and absorption near the edge was often only half the measured."}, "notes": ["r²SCAN misplaces the f levels of Ce, so the transitions from or to them are unreliable.", "The onsets share the error of HSE06's gap. In our three tests on gaps that end in an empty f level, HSE06 without spin–orbit coupling lay 0 to 1.1 eV above the measured optical gap.", "Coordinates of k are in the reciprocal axes of the conventional cell.", "The remaining notes are on the crystal's structure and ground state.", "r²SCAN leaves the 4f electron of trivalent Ce at the Fermi level, which can make an insulator a metal. A partly filled 4f shell has several states in r²SCAN, and a calculation can end in one that is up to 0.1 eV per atom above the lowest.", "The gap in r²SCAN is typically 20 to 30% too narrow, by our tests."], "caution": "Some of these results are doubtful; see the notes after them.", "structure": {"cell": {"a": 6.559, "b": 11.591, "c": 6.784, "beta": 109.57}, "sites": [["Li", "4e", 0, 0.2437, 0.25], ["Li", "4e", 0, 0.5819, 0.25], ["Ce", "4e", 0, 0.9122, 0.25], ["S", "4c", 0.25, 0.25, 0], ["S", "8f", 0.2459, 0.08, 0.5012]], "relaxed_in": "r²SCAN", "starting_structure": "a calculated one from the Alexandria database"}, "values": {"refractive_index_at_long_wavelengths": 2.56, "electronic_permittivity": 6.54, "refractive_index_at_589_nm": 3.0, "refractive_index_at_589_nm_by_polarisation": {"at 3° from a": 2.88, "along b": 3.01, "nearly perpendicular to the ab plane": 3.11}, "birefringence_at_long_wavelengths": 0.129, "birefringence_at_589_nm": 0.233, "abbe_number": null, "onset_of_direct_absorption_at_1_per_μm_eV": 2.31, "onset_above_band_gap_eV": 0.26, "onset_of_direct_absorption_at_10_per_μm_eV": 2.44, "direct_absorption_at_589_nm_per_μm": 0, "efficiency_of_an_ideal_solar_cell_0.5_μm_thick_by_direct_absorption_percent": 14.3}, "ground_state": {"method": "r²SCAN", "program": "dft", "energy_above_hull_meV_per_atom": 14, "magnetic_order": "none"}, "notes_on_the_results": {"notes": ["Every transition is moved up by 0.96 eV, which makes the least direct gap 2.20 eV, as in HSE06. The band gap in HSE06 is 2.05 eV, and without phonons nothing is absorbed between the two.", "The transition across r²SCAN's least direct gap, at the zone-boundary point k = (0, 1, 0), is forbidden or nearly so: its Kane energy 2|p|²/m is under 0.01 eV. The first transition at that point whose mean Kane energy is 1 eV or more lies 2.63 eV higher.", "Some polarisation reaches 1 per μm at 2.29 eV, and at 2.40 eV all of them do, a spread of 0.12 eV. The first polarisation lies at 43° from c and the last at 30° from a, 84° apart.", "Up to 9 eV, the mean ε₂, smoothed by 0.1 eV, has peaks of 6.7 at 2.7 eV, 4.7 at 5.5 eV and 7.9 at 8.4 eV.", "The mean index rises by 0.6737 from 656 to 486 nm, for an Abbe number of 3.0, which doesn't count, since the crystal absorbs at or near those wavelengths.", "Sunlight (AM1.5G) offers 13.5 mA/cm² above the band gap of 2.05 eV, of which a film 500 nm thick on a mirror, with no reflection at its front, absorbs 9.0 by direct transitions. With only the radiative loss of a perfect absorber with that gap, a film's efficiency would be 14.3%.", "Spin–orbit coupling, which is left out, narrows the least direct gap by 0.13 eV, and may move the onsets by as much. The absorption at 589 nm could then be much stronger.", "The remaining notes are on the crystal's structure and ground state.", "Its Ce comes out tetravalent, with no moment, which is doubtful in a compound without N, O, F or Cl: in our tests Ce was trivalent in all 30 such compounds that had a gap and a measured structure, though most of their formulas ask for that. So the real crystal, if it exists, may have moments on Ce, and then a narrower gap or none, whatever the method's usual error."]}, "run_times": {"this_property": ["HSE06 single point with band energies (12 atoms, 4×4×4 k-mesh, bands at 1 k-point): 98 s on 16 vCPUs (Intel Xeon).", "r²SCAN single point with independent-particle optics (12 atoms, 80 k-points, 107 bands, k·p interpolation between the k-points): 74 s on 4 vCPUs (Intel Xeon).", "r²SCAN single point with independent-particle optics (12 atoms, 80 k-points, 1 k-point for the optics, 42 empty bands): 24 s on 4 vCPUs (Intel Xeon).", "Together these used 33 vCPU-minutes."]}}